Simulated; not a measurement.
{"formula": "Na2Ca3Al2F14", "space_group": "I2_13", "property": "lattice thermal conductivity", "of": {"temperature_K": 300}, "method": {"name": "the phonons' Boltzmann equation with three-phonon, four-phonon and isotope scattering, and wave-like tunnelling between branches, on forces from r²SCAN", "program": "The DFT code, phono3py 4.13 and FourPhonon 1.3, with our own scripts for the force constants", "known_error": "In our test of r²SCAN near 300 K on 7 crystals with such strongly damped phonons, it was typically a factor of 1.4 from the measured value, and mostly too low."}, "notes": ["The conductivity is a mean over directions, for the perfect lattice as it is at 0 K, whether or not that survives to this temperature.", "The force constants were fitted to the forces in 34 randomly displaced supercells, with Born charges found by perturbation theory with r²SCAN.", "The strongest bonds set the cubic forces' share, which says little of a loosely held atom.", "The carriers' medians are weighted by the heat that each mode carries, and that of the free path needn't be the product of the other two. These medians follow whichever modes still carry the heat, so more scattering can raise them.", "Branches are counted from the lowest at each wavevector.", "The phonons' mesh has 125 wavevectors, and a listed mode's share of the heat is that of all its equivalent wavevectors together. The modes nearest Γ also stand for the longer waves that the mesh misses, so their shares, and those of the lowest frequencies, depend on the mesh. The four-phonon rates are sampled at random, so the lifetime and share of a mode that is scattered mostly that way can be far off.", "Tunnelling between branches is in the conductivity, and is left out of the shares of the heat and of the medians.", "An element's sites are numbered in the order in which the structure lists them.", "Wavevectors q are in the reciprocal axes of the conventional cell.", "The remaining notes are on the crystal's structure and ground state.", "The gap of a halide in r²SCAN is typically 25 to 35% too narrow, by our tests."], "caution": "Some of these results are doubtful; see the notes after them.", "values": {"conductivity_W_per_m_K": 1.1, "isotopically_pure_conductivity_W_per_m_K": 1.1, "conductivity_in_100_nm_grains_W_per_m_K": 1.1, "frequency_below_which_heat_is_carried_in_100_nm_grains_cm-1": {"50%": 52, "90%": 298}, "percent_of_heat_by_the_lowest_three_branches_in_100_nm_grains": 70, "lattice_thermal_diffusivity_mm2_per_s": 0.42, "isochoric_heat_capacity_MJ_per_m3_K": 2.7, "heat_carriers": {"median_free_path_nm": 7.0, "median_speed_km_per_s": 2.8, "median_lifetime_ps": 2.3, "percent_of_heat_capacity_that_carries_half_the_heat": 0.51}, "frequency_below_which_heat_is_carried_cm-1": {"50%": 51, "90%": 264}, "percent_of_heat_by_frequency_cm-1": {"0 to 50": 34, "50 to 100": 40, "100 to 150": 5, "150 to 200": 8, "200 to 250": 2, "250 to 300": 2, "300 to 350": 2, "350 to 400": 2, "400 to 450": 1, "over 450": 5}, "percent_of_heat_by_branch": {"1": 15, "2": 28, "3": 30, "4": 0, "5": 0, "6": 0, "7 to 126": 26}, "modes_that_carry_the_most_heat": [{"branch": 3, "at": "q = (1/5, 1/5, 0)", "equivalent_wavevectors": 12, "frequency_cm-1": 52, "speed_km_per_s": 5.3, "lifetime_ps": 3.3, "percent_of_heat": 24.5}, {"branch": 2, "at": "q = (1/5, 1/5, 0)", "equivalent_wavevectors": 12, "frequency_cm-1": 30, "speed_km_per_s": 3.1, "lifetime_ps": 4.4, "percent_of_heat": 11.3}, {"branch": 2, "at": "q = (2/5, 1/5, 1/5)", "equivalent_wavevectors": 24, "frequency_cm-1": 50, "speed_km_per_s": 2.9, "lifetime_ps": 2.6, "percent_of_heat": 8.7}, {"branch": 1, "at": "q = (1/5, 1/5, 0)", "equivalent_wavevectors": 12, "frequency_cm-1": 26, "speed_km_per_s": 2.8, "lifetime_ps": 2.3, "percent_of_heat": 4.8}, {"branch": 1, "at": "q = (2/5, 1/5, 1/5)", "equivalent_wavevectors": 24, "frequency_cm-1": 46, "speed_km_per_s": 2.6, "lifetime_ps": 1.6, "percent_of_heat": 4.2}, {"branch": 3, "at": "q = (2/5, 0, 0)", "equivalent_wavevectors": 6, "frequency_cm-1": 69, "speed_km_per_s": 4.5, "lifetime_ps": 1.9, "percent_of_heat": 4.2}, {"branch": 2, "at": "q = (2/5, 0, 0)", "equivalent_wavevectors": 6, "frequency_cm-1": 42, "speed_km_per_s": 3.1, "lifetime_ps": 2.8, "percent_of_heat": 2.9}, {"branch": 1, "at": "q = (2/5, 0, 0)", "equivalent_wavevectors": 6, "frequency_cm-1": 41, "speed_km_per_s": 2.8, "lifetime_ps": 3.0, "percent_of_heat": 2.6}], "heat_capacity_weighted_anharmonic_linewidth_percent_of_frequency": 5.6, "cubic_forces_at_classical_thermal_displacements_percent_of_harmonic": 18, "four_phonon_percent_of_heat_carrying_phonons_scattering": 17, "tunnelling_percent_of_conductivity": 55}, "structure": {"cell": {"a": 10.201}, "sites": [["Na", "8a", 0.0844, 0.0844, 0.0844], ["Ca", "12b", 0.4663, 0, 0.25], ["Al", "8a", 0.2472, 0.2472, 0.2472], ["F", "8a", 0.4605, 0.4605, 0.4605], ["F", "24c", 0.1194, 0.136, 0.3058], ["F", "24c", 0.1364, 0.3631, 0.8142]], "relaxed_in": "r²SCAN", "starting_structure": "a measured one from the Crystallography Open Database"}, "ground_state": {"method": "r²SCAN", "program": "dft", "energy_above_hull_meV_per_atom": 0, "magnetic_order": "none"}, "notes_on_the_results": {"notes": ["The conductivity would be 10% higher without four-phonon scattering, and unchanged in the relaxation-time approximation.", "Our own correction for the longest sound waves, which phono3py's mesh samples poorly, gives 9% of the conductivity.", "The grains' walls are taken to scatter every phonon. The conductivity in grains includes 0.62 W/(m K) of tunnelling, which was calculated again with the walls' scattering added to the modes' widths.", "Tunnelling isn't calculated again for the mean values without four-phonon scattering and with one isotope of each element, but is held at 0.62 W/(m K).", "By the fitted force constants, the lowest optical mode at Γ is 81 cm⁻¹, with 78% of its kinetic energy on Na and 18% on F (13% on F3); and the lowest mode of the waves that double the cell, at N, is 58 cm⁻¹, moving the atoms mostly across the wavevector, with 55% of its kinetic energy on F (24% on F3 and 23% on F2), 27% on Ca and 12% on Al. A mode can be low because its atoms are heavy, so these shares needn't show which atom is held most loosely.", "At 300 K its phonons are strongly damped. Heat then also shifts their frequencies, which is left out, and can change the value by a third or more.", "A separate calculation of its harmonic spectrum, by frozen waves, found no imaginary mode at its own wavevectors."]}, "run_times": {"this_property": ["Drawing of randomly displaced supercells: 4 s on 4 vCPUs (Intel Xeon).", "r²SCAN single point, 38 runs: from 14 s (210 atoms, 1 k-point) to 46 s (210 atoms, 4 k-points) on 16 vCPUs (AMD EPYC), summing to 16 min.", "r²SCAN DFPT permittivity and Born charges with their ground state (42 atoms, 3×3×3 k-mesh, further k-points of its own for the field's response): 27 s on 16 vCPUs (AMD EPYC).", "phono3py and FourPhonon, phonon Boltzmann transport with three-phonon scattering and randomly sampled four-phonon processes, after a fit of force constants to given forces (42 atoms, 125 three-phonon q-points): 3.1 min on 16 vCPUs (Intel Xeon).", "Together these used 5.3 vCPU-hours."]}}